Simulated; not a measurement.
{"material": "amorphous SiZnO₃ on InGaAs₂", "family": "amorphous insulators on silicon, germanium and other cubic channels", "design": {"channel": "InGaAs2", "host": "Si", "guest": "Zn", "share": 0.5, "nitrogen": 0}, "what": "one periodic stack of amorphous SiZnO₃ and InGaAs₂(001), with two interfaces", "formula": "Ga24In24Zn34As40O114Si34", "method": "A stack is periodic, with two abrupt interfaces on InGaAs₂(001), and has no native oxide, interlayer, hydrogen or fixed charge. Both of the channel's faces end in Ga and In. The insulator has just enough extra anions to take the electrons of the faces' cut bonds. The channel is an unstrained, ordered cell of eight atoms, and not a random alloy. The insulator was melted and quenched between the faces by the learned potential PET-MAD, with every mass set to 25 u, under restraints that keep the channel whole, its back bonds free of anions, the anions apart and the film unpolarised. Then r²SCAN relaxed it for up to about eight steps at one k-point, with the channel's inner planes held, and lined up the two sides by the potentials at their atoms. The insulator's edges are medians over 6 cells of the glass alone, which PET-MAD quenched and r²SCAN relaxed. They are from PBE0 with 1/ε∞ of exact exchange, in one snapshot of PET-MAD's zero-point and 300 K vibrations. The channel's edges are HSE06's at r²SCAN's lattice, with the valence edge raised as spin–orbit coupling raises r²SCAN's. The code is our DFT code, but for the channel's lattice and spin–orbit shift and the glass's ε∞, which are VASP's.", "check_against_measurements": {"summary": "This method failed its check, against internal photoemission from one group on 12 channels and photoemission from seven groups on silicon. Between channels, a change in the insulator's conduction edge over the channel's valence edge was 0.68 eV off (root mean square), where 0.5 was allowed and predicting no change gives 0.70. A change of insulator was 0.69 eV off for electrons, against 0.64, and 0.87 for holes, against 0.92. Without silica, both were about twice as far off as predicting no change. Against internal photoemission, the conduction edges of insulators other than silica lay 0.5 eV too low on silicon, on average, and 0.5 eV too high on germanium. Barriers for holes were 0.7 eV too high on average, and Al₂O₃'s and HfO₂'s on silicon 0.9 to 2.3 eV too high. Nine of the alloy channels weren't compared, SiGe among them. The channel's gap, which the barrier for electrons subtracts, is unchecked, as are the density, the permittivity and the bonds.", "properties": {}}, "caveats": ["The potential feels no long-range field, and it sets where the ions near the interface end up, and so the interface's dipole. Melting eight pairs again in r²SCAN moved their mean barriers by up to 0.7 eV, and the standard errors leave that out.", "A stack has a gap if r²SCAN gives it over 0.3 eV at its one k-point. The others are averaged in, and the mean is unsound if they are the majority.", "By our own rule, a cell is partly crystallised if its cations' strongest Bragg peak is over half a perfect crystal's. Glassy ones have 0.15 to 0.4 of it, and some lie between.", "The hybrid's gaps of these glasses can miss those of real films by about 2 eV either way. Silica's is 9.9 eV against a measured 8.9 (Afanas'ev and Stesmans, 2000)."], "this_stack": {"electron_barrier_ev": 1.923, "hole_barrier_ev": 3.963, "r2scan_gap_at_one_k_point_ev": 1.501}, "mean_of_all_stacks": {"electron_barrier_ev": 2.108, "hole_barrier_ev": 3.777, "percent_with_a_gap": 100.0}, "partly_crystallised": false, "strongest_bragg_peak_of_the_cations": 0.138, "mean_atom_of_the_channel_faces": {"bonds_to_insulator_anions": 2.375, "bonds_to_insulator_cations": 0.188, "bonds_along_the_face": 0.0, "share_with_under_four_bonds": 0.0}, "largest_force_left_ev_angstrom": 0.05, "quench_ps": 15.0, "structure_from_learned_potential": {"lattice_angstrom": [[11.782, 0.0, 0.0], [0.0, 11.782, 0.0], [0.0, 0.0, 34.384]], "sites_fractional": [["Ga", 0.9901, 0.9888, 0.4191], ["In", 0.2716, 0.299, 0.4318], ["Ga", 0.9899, 0.5255, 0.4248], ["In", 0.2333, 0.7313, 0.441], ["Ga", 0.5047, 0.0295, 0.4118], ["In", 0.7381, 0.2299, 0.431], ["Ga", 0.4874, 0.4914, 0.4268], ["In", 0.7352, 0.8003, 0.4379], ["As", 0.112, 0.3834, 0.3869], ["As", 0.3698, 0.1497, 0.3821], ["As", 0.1236, 0.8627, 0.3871], ["As", 0.3788, 0.6332, 0.3888], ["As", 0.624, 0.3765, 0.3873], ["As", 0.8857, 0.1326, 0.3837], ["As", 0.6097, 0.8757, 0.3812], ["As", 0.8758, 0.654, 0.3858], ["Ga", 0.0059, 0.256, 0.3424], ["In", 0.2489, 0.9985, 0.3432], ["Ga", 0.0019, 0.749, 0.342], ["In", 0.2509, 0.5031, 0.3437], ["Ga", 0.5056, 0.2581, 0.3419], ["In", 0.7523, 0.0015, 0.3416], ["Ga", 0.495, 0.7459, 0.342], ["In", 0.7594, 0.5082, 0.3447], ["As", 0.1151, 0.125, 0.2998], ["As", 0.385, 0.375, 0.2998], ["As", 0.1151, 0.625, 0.2998], ["As", 0.385, 0.875, 0.2998], ["As", 0.6151, 0.125, 0.2998], ["As", 0.885, 0.375, 0.2998], ["As", 0.6151, 0.625, 0.2998], ["As", 0.885, 0.875, 0.2998], ["Ga", 0.0, 0.0, 0.257], ["In", 0.25, 0.25, 0.257], ["Ga", 0.0, 0.5, 0.257], ["In", 0.25, 0.75, 0.257], ["Ga", 0.5, 0.0, 0.257], ["In", 0.75, 0.25, 0.257], ["Ga", 0.5, 0.5, 0.257], ["In", 0.75, 0.75, 0.257], ["As", 0.1151, 0.375, 0.2142], ["As", 0.385, 0.125, 0.2142], ["As", 0.1151, 0.875, 0.2142], ["As", 0.385, 0.625, 0.2142], ["As", 0.6151, 0.375, 0.2142], ["As", 0.885, 0.125, 0.2142], ["As", 0.6151, 0.875, 0.2142], ["As", 0.885, 0.625, 0.2142], ["Ga", 0.0, 0.25, 0.1713], ["In", 0.25, 0.0, 0.1713], ["Ga", 0.0, 0.75, 0.1713], ["In", 0.25, 0.5, 0.1713], ["Ga", 0.5, 0.25, 0.1713], ["In", 0.75, 0.0, 0.1713], ["Ga", 0.5, 0.75, 0.1713], ["In", 0.75, 0.5, 0.1713], ["As", 0.1151, 0.125, 0.1285], ["As", 0.385, 0.375, 0.1285], ["As", 0.1151, 0.625, 0.1285], ["As", 0.385, 0.875, 0.1285], ["As", 0.6151, 0.125, 0.1285], ["As", 0.885, 0.375, 0.1285], ["As", 0.6151, 0.625, 0.1285], ["As", 0.885, 0.875, 0.1285], ["Ga", 0.0081, 0.9946, 0.0869], ["In", 0.2607, 0.2414, 0.0849], ["Ga", 0.9988, 0.5037, 0.0869], ["In", 0.2499, 0.7512, 0.0835], ["Ga", 0.4989, 0.9995, 0.0846], ["In", 0.7446, 0.2557, 0.0865], ["Ga", 0.4964, 0.5005, 0.085], ["In", 0.7556, 0.7448, 0.0871], ["As", 0.126, 0.3856, 0.0487], ["As", 0.4033, 0.1299, 0.0388], ["As", 0.1284, 0.8885, 0.0392], ["As", 0.3907, 0.6325, 0.0386], ["As", 0.6095, 0.3754, 0.0427], ["As", 0.8872, 0.1218, 0.0506], ["As", 0.6324, 0.8795, 0.046], ["As", 0.8905, 0.6308, 0.041], ["Ga", 0.0076, 0.2517, 0.0155], ["In", 0.2647, 0.0229, 0.9909], ["Ga", 0.9843, 0.7864, 0.0021], ["In", 0.2551, 0.4966, 0.0002], ["Ga", 0.577, 0.2116, 0.9913], ["In", 0.7666, 0.0084, 0.0006], ["Ga", 0.5301, 0.7599, 0.0012], ["In", 0.7327, 0.5198, 0.0042], ["O", 0.5535, 0.382, 0.849], ["O", 0.3858, 0.0384, 0.9399], ["Zn", 0.3783, 0.7814, 0.9154], ["O", 0.9185, 0.4285, 0.457], ["O", 0.5481, 0.5779, 0.4693], ["O", 0.4029, 0.3893, 0.4511], ["Si", 0.697, 0.9572, 0.8825], ["Zn", 0.9651, 0.5216, 0.5628], ["O", 0.2436, 0.3336, 0.5571], ["O", 0.3517, 0.7616, 0.6539], ["Zn", 0.6201, 0.9571, 0.7918], ["Si", 0.1437, 0.6639, 0.9355], ["Si", 0.1896, 0.2907, 0.5169], ["O", 0.3168, 0.1995, 0.6838], ["Zn", 0.2842, 0.0243, 0.8924], ["O", 0.8222, 0.2502, 0.4854], ["Zn", 0.2047, 0.204, 0.7349], ["Zn", 0.1829, 0.1102, 0.6632], ["O", 0.1216, 0.2351, 0.9176], ["Si", 0.3633, 0.8651, 0.8235], ["Zn", 0.0624, 0.8926, 0.6884], ["Si", 0.6784, 0.576, 0.4872], ["Zn", 0.0534, 0.2451, 0.585], ["O", 0.6652, 0.9069, 0.8402], ["Si", 0.3518, 0.5925, 0.8088], ["Si", 0.6118, 0.6151, 0.5719], ["Zn", 0.0582, 0.6324, 0.6861], ["Si", 0.7261, 0.4222, 0.6229], ["Zn", 0.4076, 0.3551, 0.7639], ["Zn", 0.3244, 0.0588, 0.4904], ["Zn", 0.3567, 0.6898, 0.5792], ["O", 0.9964, 0.8152, 0.506], ["Zn", 0.1989, 0.4015, 0.8077], ["O", 0.7413, 0.4193, 0.9568], ["O", 0.7952, 0.0547, 0.8794], ["O", 0.8, 0.6602, 0.7305], ["O", 0.2283, 0.3576, 0.752], ["Zn", 0.649, 0.4981, 0.8591], ["O", 0.8214, 0.2587, 0.9109], ["Zn", 0.9299, 0.01, 0.748], ["Zn", 0.8176, 0.6637, 0.8209], ["O", 0.2785, 0.5839, 0.6161], ["O", 0.6244, 0.8921, 0.654], ["O", 0.4547, 0.9974, 0.464], ["Si", 0.9475, 0.772, 0.6157], ["O", 0.8665, 0.1381, 0.7249], ["O", 0.6914, 0.5201, 0.5927], ["Si", 0.5122, 0.9871, 0.9458], ["Si", 0.978, 0.3998, 0.6475], ["Si", 0.0854, 0.123, 0.9443], ["Zn", 0.2029, 0.4713, 0.5831], ["Zn", 0.9001, 0.8353, 0.9247], ["O", 0.3974, 0.9748, 0.627], ["O", 0.0035, 0.8741, 0.5908], ["O", 0.7364, 0.2026, 0.9809], ["O", 0.046, 0.4689, 0.681], ["O", 0.2317, 0.6, 0.6928], ["O", 0.4127, 0.9282, 0.7038], ["O", 0.9021, 0.1529, 0.5894], ["O", 0.5874, 0.0495, 0.9796], ["Si", 0.5364, 0.4689, 0.6853], ["O", 0.5486, 0.1526, 0.6757], ["Zn", 0.2776, 0.0311, 0.5912], ["O", 0.0403, 0.9921, 0.7888], ["Si", 0.4462, 0.2167, 0.6987], ["Zn", 0.5725, 0.8886, 0.7086], ["Si", 0.4195, 0.3973, 0.8516], ["O", 0.688, 0.5808, 0.9038], ["O", 0.9702, 0.8183, 0.8755], ["Zn", 0.1424, 0.7036, 0.7708], ["O", 0.2038, 0.1215, 0.8577], ["Zn", 0.4029, 0.0304, 0.7517], ["Zn", 0.4411, 0.6286, 0.5086], ["O", 0.0464, 0.4066, 0.6054], ["O", 0.8944, 0.4091, 0.5356], ["O", 0.0768, 0.1504, 0.7065], ["O", 0.4865, 0.8551, 0.9599], ["O", 0.3746, 0.5313, 0.8507], ["O", 0.6523, 0.8893, 0.4817], ["Zn", 0.9994, 0.025, 0.6066], ["Si", 0.3052, 0.8491, 0.5265], ["Si", 0.4303, 0.3673, 0.9376], ["Zn", 0.5567, 0.0348, 0.6318], ["O", 0.4234, 0.7804, 0.5314], ["Zn", 0.1963, 0.3968, 0.9151], ["O", 0.3646, 0.8864, 0.8704], ["Si", 0.5878, 0.008, 0.4815], ["O", 0.5839, 0.0, 0.9054], ["Zn", 0.1846, 0.4533, 0.7122], ["O", 0.3157, 0.3699, 0.9636], ["Si", 0.3427, 0.9008, 0.664], ["O", 0.8666, 0.7861, 0.7889], ["Si", 0.8074, 0.3014, 0.9564], ["Zn", 0.9801, 0.8781, 0.8223], ["O", 0.2373, 0.8992, 0.8097], ["O", 0.0282, 0.0291, 0.4714], ["Zn", 0.7036, 0.1118, 0.705], ["O", 0.9143, 0.8665, 0.7213], ["O", 0.2555, 0.7345, 0.9457], ["O", 0.2236, 0.5699, 0.7939], ["O", 0.1605, 0.5293, 0.9487], ["O", 0.0995, 0.5978, 0.4577], ["O", 0.5947, 0.7435, 0.7372], ["Zn", 0.65, 0.7361, 0.8745], ["O", 0.6308, 0.0894, 0.443], ["O", 0.1544, 0.8526, 0.7415], ["Si", 0.8433, 0.3888, 0.4935], ["O", 0.1087, 0.1531, 0.9894], ["O", 0.122, 0.6498, 0.889], ["Si", 0.6743, 0.6554, 0.7127], ["O", 0.5927, 0.074, 0.5215], ["O", 0.0166, 0.7576, 0.6564], ["O", 0.9325, 0.3151, 0.9751], ["O", 0.0704, 0.229, 0.5284], ["O", 0.0294, 0.7208, 0.955], ["O", 0.4939, 0.49, 0.9379], ["O", 0.6158, 0.5304, 0.7184], ["O", 0.1485, 0.117, 0.6071], ["Si", 0.17, 0.5391, 0.4942], ["O", 0.2277, 0.7851, 0.5596], ["O", 0.8149, 0.8013, 0.6239], ["O", 0.4416, 0.538, 0.7776], ["O", 0.7996, 0.1542, 0.6599], ["O", 0.6162, 0.733, 0.5971], ["O", 0.623, 0.4173, 0.6542], ["O", 0.388, 0.7279, 0.8131], ["Si", 0.5762, 0.5983, 0.9308], ["O", 0.8771, 0.8809, 0.9776], ["O", 0.448, 0.1905, 0.7455], ["O", 0.6692, 0.6346, 0.5299], ["O", 0.4682, 0.3607, 0.7043], ["O", 0.1384, 0.3492, 0.8567], ["Zn", 0.7294, 0.0369, 0.5457], ["O", 0.1725, 0.4008, 0.4871], ["O", 0.5135, 0.2661, 0.9475], ["O", 0.87, 0.0092, 0.5208], ["O", 0.8784, 0.9031, 0.4481], ["Si", 0.7833, 0.1716, 0.6132], ["O", 0.9744, 0.2675, 0.6585], ["O", 0.659, 0.6386, 0.8257], ["O", 0.3693, 0.3533, 0.8941], ["O", 0.3549, 0.334, 0.8165], ["O", 0.2583, 0.2052, 0.4867], ["O", 0.48, 0.5808, 0.5647], ["O", 0.7154, 0.4433, 0.4896], ["O", 0.4431, 0.5579, 0.6689], ["O", 0.2895, 0.6057, 0.4879], ["Zn", 0.0688, 0.7605, 0.5503], ["Si", 0.6839, 0.7814, 0.6347], ["O", 0.2118, 0.9424, 0.6656], ["O", 0.5109, 0.6936, 0.9047], ["O", 0.6763, 0.6805, 0.6671], ["O", 0.6446, 0.0016, 0.7411], ["O", 0.7652, 0.6469, 0.462], ["O", 0.742, 0.8446, 0.9053], ["Si", 0.9007, 0.7479, 0.7445], ["O", 0.3132, 0.9843, 0.5399], ["O", 0.2412, 0.0621, 0.7589], ["O", 0.6898, 0.0774, 0.5988], ["Si", 0.1148, 0.2169, 0.8686], ["O", 0.0792, 0.7409, 0.8201], ["Si", 0.9453, 0.1485, 0.684], ["O", 0.2571, 0.8578, 0.4824], ["Si", 0.0243, 0.6944, 0.8598], ["Si", 0.8859, 0.1481, 0.8947], ["Zn", 0.9477, 0.1546, 0.5032], ["O", 0.9807, 0.1783, 0.8617], ["Si", 0.1686, 0.954, 0.7732], ["O", 0.9556, 0.0904, 0.9315], ["Si", 0.3246, 0.6249, 0.6588], ["O", 0.1682, 0.0157, 0.9372], ["O", 0.9678, 0.663, 0.5877], ["Zn", 0.5563, 0.6541, 0.7824], ["O", 0.925, 0.6026, 0.8536], ["O", 0.0108, 0.6646, 0.7396], ["Si", 0.9423, 0.9281, 0.4908], ["O", 0.1222, 0.5591, 0.5382], ["O", 0.615, 0.6442, 0.9746], ["O", 0.85, 0.4528, 0.6422], ["O", 0.7357, 0.2983, 0.6035], ["O", 0.9755, 0.0256, 0.6626], ["O", 0.4525, 0.937, 0.7967]]}, "structure_after_r2scan": {"lattice_angstrom": [[11.782, 0.0, 0.0], [0.0, 11.782, 0.0], [0.0, 0.0, 34.384]], "sites_fractional": [["Ga", 0.9864, 0.9863, 0.4188], ["In", 0.2672, 0.2944, 0.4322], ["Ga", 0.9856, 0.5206, 0.4247], ["In", 0.2258, 0.7275, 0.4415], ["Ga", 0.4989, 0.0247, 0.4117], ["In", 0.7327, 0.2254, 0.4304], ["Ga", 0.483, 0.4886, 0.4261], ["In", 0.7306, 0.7975, 0.4384], ["As", 0.1082, 0.3801, 0.3872], ["As", 0.3675, 0.1481, 0.382], ["As", 0.1196, 0.8599, 0.3873], ["As", 0.3758, 0.6336, 0.3892], ["As", 0.6209, 0.3743, 0.3875], ["As", 0.8839, 0.1317, 0.3839], ["As", 0.6057, 0.8722, 0.3814], ["As", 0.8728, 0.6527, 0.3867], ["Ga", 0.0039, 0.2543, 0.3421], ["In", 0.2466, 0.9961, 0.3436], ["Ga", 0.9984, 0.7463, 0.3418], ["In", 0.2489, 0.5013, 0.3443], ["Ga", 0.5042, 0.2566, 0.3419], ["In", 0.75, 0.999, 0.3422], ["Ga", 0.492, 0.7435, 0.3417], ["In", 0.7576, 0.5066, 0.345], ["As", 0.1151, 0.125, 0.2998], ["As", 0.385, 0.375, 0.2998], ["As", 0.1151, 0.625, 0.2998], ["As", 0.385, 0.875, 0.2998], ["As", 0.6151, 0.125, 0.2998], ["As", 0.885, 0.375, 0.2998], ["As", 0.6151, 0.625, 0.2998], ["As", 0.885, 0.875, 0.2998], ["Ga", 0.0, 0.0, 0.257], ["In", 0.25, 0.25, 0.257], ["Ga", 0.0, 0.5, 0.257], ["In", 0.25, 0.75, 0.257], ["Ga", 0.5, 0.0, 0.257], ["In", 0.75, 0.25, 0.257], ["Ga", 0.5, 0.5, 0.257], ["In", 0.75, 0.75, 0.257], ["As", 0.1151, 0.375, 0.2142], ["As", 0.385, 0.125, 0.2142], ["As", 0.1151, 0.875, 0.2142], ["As", 0.385, 0.625, 0.2142], ["As", 0.6151, 0.375, 0.2142], ["As", 0.885, 0.125, 0.2142], ["As", 0.6151, 0.875, 0.2142], ["As", 0.885, 0.625, 0.2142], ["Ga", 0.0, 0.25, 0.1713], ["In", 0.25, 0.0, 0.1713], ["Ga", 0.0, 0.75, 0.1713], ["In", 0.25, 0.5, 0.1713], ["Ga", 0.5, 0.25, 0.1713], ["In", 0.75, 0.0, 0.1713], ["Ga", 0.5, 0.75, 0.1713], ["In", 0.75, 0.5, 0.1713], ["As", 0.1151, 0.125, 0.1285], ["As", 0.385, 0.375, 0.1285], ["As", 0.1151, 0.625, 0.1285], ["As", 0.385, 0.875, 0.1285], ["As", 0.6151, 0.125, 0.1285], ["As", 0.885, 0.375, 0.1285], ["As", 0.6151, 0.625, 0.1285], ["As", 0.885, 0.875, 0.1285], ["Ga", 0.0075, 0.9943, 0.0867], ["In", 0.2605, 0.2413, 0.0849], ["Ga", 0.9989, 0.5023, 0.0867], ["In", 0.2501, 0.7503, 0.0834], ["Ga", 0.4978, 0.9996, 0.0846], ["In", 0.7442, 0.256, 0.0865], ["Ga", 0.497, 0.4995, 0.0849], ["In", 0.7556, 0.7438, 0.0866], ["As", 0.121, 0.3797, 0.0477], ["As", 0.3999, 0.127, 0.0378], ["As", 0.1244, 0.8837, 0.0386], ["As", 0.3885, 0.6284, 0.0382], ["As", 0.6045, 0.37, 0.0419], ["As", 0.8819, 0.1169, 0.0501], ["As", 0.6275, 0.8759, 0.0454], ["As", 0.8872, 0.6251, 0.0403], ["Ga", 0.0022, 0.2447, 0.0144], ["In", 0.2575, 0.0163, 0.991], ["Ga", 0.9795, 0.7796, 0.0019], ["In", 0.2512, 0.4921, 0.0001], ["Ga", 0.5701, 0.2043, 0.9907], ["In", 0.7612, 0.0016, 0.0002], ["Ga", 0.5248, 0.7548, 0.0006], ["In", 0.7286, 0.5136, 0.0031], ["O", 0.5454, 0.3745, 0.8469], ["O", 0.3772, 0.033, 0.9393], ["Zn", 0.37, 0.7721, 0.9159], ["O", 0.9111, 0.4229, 0.456], ["O", 0.5428, 0.5745, 0.469], ["O", 0.3948, 0.3902, 0.4507], ["Si", 0.6879, 0.9471, 0.8828], ["Zn", 0.957, 0.5138, 0.5628], ["O", 0.235, 0.3272, 0.5582], ["O", 0.3413, 0.7518, 0.6552], ["Zn", 0.6088, 0.9431, 0.7923], ["Si", 0.1332, 0.6513, 0.9352], ["Si", 0.1831, 0.2848, 0.5175], ["O", 0.3057, 0.1893, 0.6838], ["Zn", 0.2752, 0.0154, 0.8925], ["O", 0.8161, 0.2452, 0.4848], ["Zn", 0.1908, 0.1937, 0.7355], ["Zn", 0.1726, 0.1002, 0.6636], ["O", 0.1134, 0.2229, 0.9172], ["Si", 0.3516, 0.8542, 0.8236], ["Zn", 0.05, 0.8823, 0.6886], ["Si", 0.6721, 0.5718, 0.4875], ["Zn", 0.043, 0.2357, 0.5847], ["O", 0.6555, 0.8934, 0.8406], ["Si", 0.3402, 0.5827, 0.8078], ["Si", 0.6011, 0.6052, 0.572], ["Zn", 0.0451, 0.6217, 0.6854], ["Si", 0.7136, 0.4114, 0.6229], ["Zn", 0.3957, 0.3444, 0.7635], ["Zn", 0.3189, 0.0533, 0.4909], ["Zn", 0.3469, 0.6805, 0.5788], ["O", 0.9931, 0.8109, 0.5056], ["Zn", 0.1888, 0.3908, 0.808], ["O", 0.7385, 0.413, 0.9554], ["O", 0.7868, 0.0434, 0.8783], ["O", 0.788, 0.6468, 0.7315], ["O", 0.2159, 0.3467, 0.7519], ["Zn", 0.6409, 0.4872, 0.8605], ["O", 0.8113, 0.2474, 0.9101], ["Zn", 0.9147, 0.9961, 0.7488], ["Zn", 0.809, 0.6458, 0.8201], ["O", 0.2684, 0.5762, 0.6163], ["O", 0.6137, 0.8806, 0.6546], ["O", 0.4495, 0.9939, 0.4642], ["Si", 0.9365, 0.7631, 0.6154], ["O", 0.855, 0.1261, 0.7256], ["O", 0.68, 0.5091, 0.5926], ["Si", 0.5032, 0.9809, 0.9453], ["Si", 0.9652, 0.3889, 0.648], ["Si", 0.0764, 0.1107, 0.9439], ["Zn", 0.192, 0.4635, 0.5839], ["Zn", 0.8892, 0.8187, 0.9252], ["O", 0.3869, 0.9642, 0.6278], ["O", 0.9938, 0.8653, 0.5911], ["O", 0.7298, 0.1963, 0.9804], ["O", 0.0329, 0.4586, 0.6815], ["O", 0.2183, 0.5897, 0.6927], ["O", 0.401, 0.9181, 0.7047], ["O", 0.8912, 0.1437, 0.5903], ["O", 0.5798, 0.0425, 0.9785], ["Si", 0.5244, 0.4577, 0.6856], ["O", 0.5378, 0.1404, 0.6763], ["Zn", 0.2658, 0.0198, 0.5918], ["O", 0.0268, 0.9791, 0.7893], ["Si", 0.435, 0.2048, 0.699], ["Zn", 0.5605, 0.8767, 0.7092], ["Si", 0.4112, 0.3877, 0.8509], ["O", 0.682, 0.575, 0.9031], ["O", 0.9521, 0.7959, 0.8748], ["Zn", 0.1304, 0.6926, 0.7707], ["O", 0.1944, 0.1104, 0.857], ["Zn", 0.3894, 0.0194, 0.7526], ["Zn", 0.4347, 0.6224, 0.5082], ["O", 0.035, 0.3962, 0.6062], ["O", 0.8894, 0.4017, 0.5349], ["O", 0.0652, 0.1393, 0.7065], ["O", 0.4766, 0.849, 0.9594], ["O", 0.3645, 0.5209, 0.8495], ["O", 0.6488, 0.8883, 0.4823], ["Zn", 0.9882, 0.0157, 0.6072], ["Si", 0.2996, 0.8438, 0.5272], ["Si", 0.4246, 0.3607, 0.9368], ["Zn", 0.5466, 0.0229, 0.6317], ["O", 0.4167, 0.7732, 0.5322], ["Zn", 0.1864, 0.3835, 0.9172], ["O", 0.353, 0.8756, 0.8703], ["Si", 0.5827, 0.0066, 0.4814], ["O", 0.5743, 0.9924, 0.9046], ["Zn", 0.171, 0.4445, 0.713], ["O", 0.31, 0.3645, 0.963], ["Si", 0.3316, 0.8909, 0.6647], ["O", 0.8562, 0.7732, 0.7893], ["Si", 0.8014, 0.2931, 0.9555], ["Zn", 0.9696, 0.8636, 0.8231], ["O", 0.226, 0.8887, 0.8094], ["O", 0.0238, 0.0255, 0.4714], ["Zn", 0.6921, 0.0997, 0.7055], ["O", 0.9001, 0.854, 0.7215], ["O", 0.2464, 0.7206, 0.945], ["O", 0.2122, 0.5585, 0.7929], ["O", 0.1488, 0.5179, 0.9495], ["O", 0.0933, 0.5924, 0.4582], ["O", 0.5829, 0.7309, 0.737], ["Zn", 0.6402, 0.7295, 0.8728], ["O", 0.6251, 0.0859, 0.4423], ["O", 0.1409, 0.8425, 0.7414], ["Si", 0.8368, 0.3836, 0.4928], ["O", 0.1015, 0.1424, 0.9888], ["O", 0.1105, 0.6343, 0.8889], ["Si", 0.6635, 0.6433, 0.7128], ["O", 0.5888, 0.074, 0.5211], ["O", 0.0046, 0.7478, 0.6563], ["O", 0.9282, 0.3042, 0.973], ["O", 0.0642, 0.2215, 0.5286], ["O", 0.0203, 0.7118, 0.9543], ["O", 0.488, 0.4837, 0.9369], ["O", 0.6051, 0.5184, 0.7183], ["O", 0.1373, 0.1072, 0.6076], ["Si", 0.1635, 0.5337, 0.4948], ["O", 0.2204, 0.7805, 0.5603], ["O", 0.8038, 0.7924, 0.6235], ["O", 0.4288, 0.5289, 0.7762], ["O", 0.7876, 0.1431, 0.6605], ["O", 0.6047, 0.7217, 0.5979], ["O", 0.6099, 0.4068, 0.654], ["O", 0.3755, 0.7179, 0.8125], ["Si", 0.57, 0.5925, 0.9302], ["O", 0.8714, 0.8727, 0.9775], ["O", 0.4363, 0.1783, 0.7457], ["O", 0.6606, 0.6277, 0.5305], ["O", 0.4576, 0.3488, 0.7047], ["O", 0.129, 0.338, 0.8564], ["Zn", 0.7231, 0.0286, 0.5452], ["O", 0.1657, 0.3954, 0.4879], ["O", 0.5087, 0.2603, 0.9466], ["O", 0.8651, 0.0037, 0.5206], ["O", 0.8751, 0.8993, 0.4476], ["Si", 0.7714, 0.1606, 0.6137], ["O", 0.961, 0.2572, 0.6596], ["O", 0.65, 0.6266, 0.8252], ["O", 0.3637, 0.3444, 0.8935], ["O", 0.3456, 0.3233, 0.8161], ["O", 0.2543, 0.2008, 0.4876], ["O", 0.4695, 0.5714, 0.5645], ["O", 0.7095, 0.4392, 0.4895], ["O", 0.4305, 0.5469, 0.6697], ["O", 0.2824, 0.6008, 0.4889], ["Zn", 0.0618, 0.7535, 0.5502], ["Si", 0.6737, 0.7707, 0.635], ["O", 0.2006, 0.9321, 0.6659], ["O", 0.503, 0.6862, 0.9039], ["O", 0.6684, 0.6694, 0.6673], ["O", 0.6339, 0.9891, 0.7417], ["O", 0.7596, 0.6441, 0.463], ["O", 0.731, 0.8357, 0.9063], ["Si", 0.8885, 0.7356, 0.7449], ["O", 0.3085, 0.9786, 0.5407], ["O", 0.2274, 0.0511, 0.7588], ["O", 0.6795, 0.0656, 0.5991], ["Si", 0.1057, 0.206, 0.8682], ["O", 0.0714, 0.7287, 0.8206], ["Si", 0.9329, 0.1375, 0.6846], ["O", 0.2523, 0.8537, 0.483], ["Si", 0.0138, 0.6758, 0.859], ["Si", 0.8768, 0.1372, 0.8942], ["Zn", 0.9416, 0.15, 0.5022], ["O", 0.9716, 0.1677, 0.8613], ["Si", 0.1552, 0.9431, 0.7734], ["O", 0.9465, 0.0795, 0.9308], ["Si", 0.313, 0.6155, 0.6593], ["O", 0.1589, 0.0036, 0.9365], ["O", 0.9575, 0.6548, 0.5873], ["Zn", 0.5474, 0.6397, 0.7824], ["O", 0.9198, 0.5801, 0.8503], ["O", 0.999, 0.6533, 0.7393], ["Si", 0.9381, 0.9239, 0.4904], ["O", 0.1146, 0.5541, 0.5389], ["O", 0.609, 0.6386, 0.9737], ["O", 0.8372, 0.4418, 0.6425], ["O", 0.7231, 0.2871, 0.6039], ["O", 0.9628, 0.0143, 0.6632], ["O", 0.4415, 0.9261, 0.7971]]}, "definitions": "The barrier for holes is the channel's valence edge less the insulator's, and that for electrons is the insulator's conduction edge less the channel's. By our own rule, the glass's valence edge passes over one filled level for every 20 anions, which in oxides usually puts it 0.2 to 0.7 eV under the highest, and with nitrogen can put it further. Its conduction edge passes over up to as many empty levels that are spread over fewer than ten atoms.", "run_times": ["r²SCAN and HSE06 on the channel's crystal in our DFT code (8 atoms): 279 s on 16 vCPUs (AMD EPYC).", "melt, quench and vibrations of the glass with PET-MAD, 6 runs (125 atoms): 3,108 to 3,259 s each on 4 vCPUs (AMD EPYC).", "r²SCAN relaxation of the glass in our DFT code, 6 runs (125 atoms): 172 to 608 s each on 16 vCPUs (AMD EPYC, Intel Xeon).", "levels of the glass in our DFT code, once with HSE06 and twice with dielectric-dependent PBE0, 6 runs (125 atoms): 510 to 662 s each on 16 vCPUs (AMD EPYC, Intel Xeon).", "melt and quench of the insulator on the channel with PET-MAD, 10 runs (270 atoms): 657 to 1,672 s each on 16 vCPUs (AMD EPYC, Intel Xeon).", "r²SCAN relaxation of the stack in our DFT code, 10 runs (270 atoms): 278 to 545 s each on 16 vCPUs (AMD EPYC, Intel Xeon)."]}